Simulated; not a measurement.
{"formula": "Sc2CoRh", "space_group": "P4/mmm", "property": "electric field gradients and quadrupole couplings", "method": {"name": "r²SCAN", "program": "dft", "known_error": "In our tests on 74 crystals, none a known magnet or with a U, 83 quadrupole couplings lay typically 10% from the measured ones, but small ones can be far off, and in four salts with nearly degenerate d orbitals Fe's Mössbauer splittings were mostly 1.6 to 3 times too large."}, "notes": ["The gradients are for atoms at rest. Vzz is the tensor's principal value of largest size. A coupling is the size of eQVzz/h, for the isotope's tabulated quadrupole moment Q (Stone, IAEA, INDC(NDS)-0833, 2021).", "The gradients are those of the magnetic state, whose order, uneven filling of the orbitals or slight distortion can give a site a gradient or an asymmetry that the structure's symmetry forbids. Where it makes a site's atoms differ, the largest is given. An NQR line leaves out the hyperfine field of that order, which would split it.", "The remaining notes are on the crystal's structure and ground state.", "r²SCAN can give a metal moments that are too large, or that the real one lacks, and can choose the wrong order."], "caution": "Some of these results are doubtful; see the notes after them.", "structure": {"cell": {"a": 3.168, "c": 6.388}, "sites": [["Sc", "2g", 0, 0, 0.2435], ["Co", "1c", 0.5, 0.5, 0], ["Rh", "1d", 0.5, 0.5, 0.5]], "relaxed_in": "r²SCAN", "starting_structure": "a calculated one from the Alexandria database"}, "values": {"sites": {"Sc": {"Vzz_1e21_V_per_m2": -0.12, "asymmetry": 0.0, "Vzz_axis": "along c", "isotope": "45Sc", "quadrupole_coupling_size_MHz": 0.637, "highest_NQR_line_MHz": 0.137}, "Co": {"Vzz_1e21_V_per_m2": 0.45, "asymmetry": 0.0, "isotope": "59Co", "quadrupole_coupling_size_MHz": 4.6, "highest_NQR_line_MHz": 0.986}, "Rh": {"Vzz_1e21_V_per_m2": -0.03}}}, "ground_state": {"method": "r²SCAN", "program": "dft", "energy_above_hull_meV_per_atom": 0, "magnetic_order": "ferromagnetic"}, "notes_on_the_results": {"notes": ["At Sc, a coarser mesh of k-points changes the gradient by 9%.", "At Co and Rh, a coarser mesh of k-points may change the gradient by up to a quarter, or by 0.04 × 10²¹ V/m² where it is small.", "At Rh the asymmetry comes out as 0.00. Only Vzz is given as a value, and it shows only that the gradient is near zero, since in a metal so small a one may be mostly the k-mesh's noise.", "The remaining notes are on the crystal's structure and ground state.", "Learned potentials relaxed some other structures of this formula and put them higher, and DFT didn't calculate them, so one may still be lower."]}, "run_times": {"this_property": ["r²SCAN single point with electric field gradients, 2 runs (4 atoms, spin-polarised): 40 s (5,832 k-points) and 86 s (15,000 k-points) on 16 vCPUs (AMD EPYC)."]}}